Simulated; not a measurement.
{"film": "amorphous In–Zn oxide (In:Zn = 1:3)", "defect": "one added H", "method": "Plane-wave PAW DFT in VASP 6.6.1, with the potentials In_d, Ga_d_GW, Zn, O and H, at 450 eV, in a periodic amorphous cell of about 72 metal atoms, made self-consistent at the one k-point (¼, ¼, ¼). Each run begins with a rough one in PBEsol, which in a charged cell gives a BRMIX warning, as it starts from neutral atoms. Every run is a single point at a structure that r²SCAN relaxed in our DFT code, in a cell that a learned potential had quenched. A defect's structure is a minimum from a search about one site. It needn't be the lowest there, nor its charge the stable one. The cell has one defect for about 100 O, and a uniform background cancels any charge. Its O are matched to the perfect film's by the least movement, which also names any vacant site, and a distance from the defect is from the nearest of that site and its H. r²SCAN and LAK are meta-GGAs, and HSE06 is a screened hybrid. A quadrupole coupling, as NMR sees it, is C_Q = eQV_zz/h, where V_zz is the largest principal value in size of the electric field gradient at the nucleus, with the atoms at rest and no spin. η is that tensor's asymmetry, from 0 to 1, and near 1 the sign of C_Q means little. Q is 2.85783 for ²H, −25.58 for ¹⁷O, 772 for ¹¹⁵In, 107 for ⁷¹Ga and 122 for ⁶⁷Zn, in mb (Pyykkö, Mol. Phys. 116, 1328, 2018), the last good to 8%. The cores are frozen, so their polarisation is left out. The atoms described are any H, any hydroxyl's O, the nearest metal to any H on metal and, where electrons are trapped, the nearby metal or pair of metals whose spheres gain most s electrons in r²SCAN. Beside an H, those must also match the metals that hold the electrons in our DFT code. If that leaves no O or no metal, the most changed one is added, which is that within 4 Å whose 1s level the defect moves most, up or down. In, Ga and Zn count as bonded to O within 2.65, 2.35 and 2.5 Å, and to H within 2.45, 2.2 and 2.25, and H to O within 1.3.", "film's_making": "The film is modelled by 7 cubic, periodic and stoichiometric cells of 153 atoms, with no surface and no hydrogen of their own. A learned potential cooled each from a melt, at 30 K/ps from 1,900 to 700 K, at no pressure. Most compositions were cooled more slowly, but those like this one then tend to crystallise. 3 more of this film's cells were dropped for beginning to crystallise. r²SCAN relaxed the cells to zero pressure, though a cube keeps a shear stress of about 1 GPa, and aged them: it put a vacancy (neutral, and +2) or a proton at each O, or a hydride beside each metal atom, relaxed, undid that and relaxed again, and kept any form that was over 0.04 eV lower with no O–O or metal–metal bond. A wider search can still find lower ones. A sputtered or ALD film isn't made so, and its structure may differ.", "known_errors": "Against PySCF's r²SCAN with all electrons in 11 small molecules, the gradients at In, Ga and Zn were on average 10 to 12% too small with the usual potentials, and 2 to 4% with semicore ones, which free the next s and p shells. With either they were about 4% too small at O, and 3% too large at H. In four cells of amorphous InGaZnO₄, semicore potentials raised In's by 10%, Ga's by 9% and Zn's by 4%. No value here is corrected for that. In five defects' cells with the usual potentials, a cutoff of 600 eV or four k-points moved an element's in r²SCAN by under 1% on average. No larger cell was tried, and no second code has repeated a film.", "lab_check": "Against seven measured couplings of Zn, Ga and O in crystalline oxides and hydroxides, r²SCAN's median miss was 20%, which misses our bar of 15%, LAK's 20% and HSE06's 18%. r²SCAN's were 20 to 26% too small at three Ga, 43% at the one Zn, and up to 17% too large at three O. With semicore potentials, which we tried afterwards, its median miss was 18%. We found none at In or H, or in a film.", "series": "Quadrupole couplings: added H atoms in amorphous In–Zn oxide (In:Zn = 1:3)", "cell": {"name": "cell 3, site 102", "atoms_with_no_defect": "In18 Zn54 O81", "side_Å": 12.39, "film's_density_g/cm³": 6.03}, "charge": "+1", "hydrogen_is": "a hydroxyl", "atoms_within_4_Å_of_the_defect_or_described_below,_by_their_numbers_in_this_cell,_xyz_in_Å": "H 153: 0.00 0.00 0.00; O 135: 0.00 -0.36 0.94; O 105: 0.11 1.01 -1.33; Zn 60: 1.81 -1.14 1.04; Zn 32: 0.00 1.51 2.00; Zn 42: 2.07 0.94 -1.28; In 3: -2.59 0.63 0.28; O 120: -2.24 -0.77 -1.26; Zn 30: -1.04 -1.94 1.78; In 12: -0.76 -0.33 -2.73; O 148: 2.13 -0.91 -1.84; O 96: 2.91 0.41 0.52; O 102: 0.97 2.79 0.87; In 17: -0.35 3.00 -0.81; O 85: -1.88 1.92 1.71; O 86: -2.91 -1.18 1.57; O 75: -2.37 2.44 -1.28; O 126: 2.00 -3.16 0.65; O 144: -0.47 -2.60 -2.87; O 72: -1.52 -3.52 0.73; Zn 58: -1.04 -3.54 -1.28; O 93: 0.34 1.02 3.80; Zn 63: 2.97 -2.43 -0.97; O 84: -0.53 -1.70 3.58", "about_this_form": ["The film doesn't go back once this defect is undone, so its changes include a lasting rearrangement."], "nuclei": [{"nucleus": "²H of atom 153", "is": "a hydroxyl's H", "neighbours_(and_how_many_O_each_metal_has)": "nearest O at 1.006 and 1.67 Å; its O has Zn at 1.97 Å (4 O), Zn at 2.07 Å (4 O), Zn at 2.15 Å (4 O)", "C_Q_MHz": {"r²SCAN": 0.181, "LAK": 0.178, "HSE06": 0.181}, "η": {"r²SCAN": 0.07, "LAK": 0.07, "HSE06": 0.07}}, {"nucleus": "¹⁷O of atom 135", "is": "a hydroxyl's O", "neighbours_(and_how_many_O_each_metal_has)": "Zn at 1.97 Å (4 O), Zn at 2.07 Å (4 O), Zn at 2.15 Å (4 O); H at 1.006 Å", "from_the_defect_Å": 1.01, "in_the_perfect_film": "Zn at 1.88 Å (4 O), Zn at 1.98 Å (4 O), Zn at 2.05 Å (4 O), In at 2.28 Å (6 O)", "moved_from_there_Å": 0.38, "in_the_perfect_film_in_r²SCAN": {"C_Q_MHz": 2.99, "η": 0.23}, "C_Q_MHz": {"r²SCAN": -4.21, "LAK": -4.47, "HSE06": -4.29}, "η": {"r²SCAN": 0.38, "LAK": 0.35, "HSE06": 0.38}}, {"nucleus": "⁶⁷Zn of atom 42", "is": "the most changed metal within 4 Å", "neighbours": "O at 1.93, 1.96, 1.96 and 2.06 Å; nearest metal Zn at 2.63 Å", "from_the_defect_Å": 2.61, "in_the_perfect_film": "O at 1.90, 1.94, 1.95 and 2.11 Å; nearest metal Zn at 2.57 Å", "moved_from_there_Å": 0.87, "in_the_perfect_film_in_r²SCAN": {"C_Q_MHz": 21.4, "η": 0.61}, "C_Q_MHz": {"r²SCAN": 25.6, "LAK": 26.0, "HSE06": 26.1}, "η": {"r²SCAN": 0.59, "LAK": 0.59, "HSE06": 0.63}}], "other_atoms_within_4_Å": {"columns": "the atom (and its neighbours), its distance from the defect in Å, C_Q in MHz in the perfect film in r²SCAN, the same here in r²SCAN, LAK and HSE06, and η here in r²SCAN", "rows": ["O 105 (In2Zn, was In2Zn2) 1.67 2.72 -3.20 -2.97 -3.45 0.57", "Zn 60 (4 O) 2.38 35.1 16.8 17.1 16.9 0.41", "Zn 32 (4 O) 2.50 16.5 24.6 25.1 25.3 0.62", "In 3 (5 O, was 6 O) 2.68 235 -241 -241 -258 0.60", "O 120 (In2Zn) 2.68 4.05 -3.87 -3.63 -4.08 0.86", "Zn 30 (4 O) 2.83 21.1 -22.8 -23.1 -24.1 0.47", "In 12 (5 O) 2.85 -272 -243 -241 -256 0.33", "O 148 (Zn3, was Zn5) 2.96 -4.02 -4.58 -4.38 -4.77 0.46", "O 96 (InZn3) 2.99 -2.41 -3.17 -3.02 -3.34 0.56", "O 102 (In2Zn2) 3.08 2.16 2.12 1.99 2.17 0.25", "In 17 (5 O) 3.13 90 97 95 101 0.46", "O 85 (In2Zn) 3.19 -3.36 3.89 3.59 4.12 0.96", "O 86 (In2Zn2) 3.52 2.48 1.95 1.86 2.04 0.76", "O 75 (In4) 3.63 3.34 3.49 3.28 3.68 0.58", "O 126 (Zn4, was Zn3) 3.79 3.77 4.34 4.09 4.48 0.67", "O 144 (InZn3) 3.90 1.91 1.87 1.85 1.90 0.60", "O 72 (In2Zn2) 3.91 -1.90 -1.95 -1.81 -2.09 0.80", "Zn 58 (4 O) 3.91 27.1 28.7 29.2 29.2 0.38", "O 93 (Zn4) 3.95 -2.45 -2.80 -2.77 -2.85 0.88", "Zn 63 (4 O) 3.95 20.9 -13.0 -13.2 -13.5 0.54", "O 84 (Zn4) 4.00 2.71 3.02 2.78 3.15 0.64"]}, "run_times": ["r²SCAN ground state, with core levels and field gradients, in VASP, 2 runs (153 to 154 atoms): 362 to 483 s each on 16 vCPUs (AMD EPYC, Intel Xeon).", "LAK ground state, with core levels and field gradients, in VASP (154 atoms): 348 s on 16 vCPUs (AMD EPYC).", "HSE06 ground state, with core levels and field gradients, in VASP (154 atoms): 2,971 s on 16 vCPUs (AMD EPYC)."]}